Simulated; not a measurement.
{"formula": "InNb3Te3", "space_group": "P2_1/m", "property": "electric field gradients and quadrupole couplings", "method": {"name": "r²SCAN+rVV10", "program": "dft", "known_error": "In our tests on 74 crystals, 83 quadrupole couplings of various elements lay typically 10% from the measured ones, and within 25% four times in five, though small ones can be far off."}, "notes": ["The gradients are for atoms at rest. Vzz is the tensor's principal value of largest size. A coupling is the size of eQVzz/h, for the isotope's tabulated quadrupole moment Q (Stone, IAEA, INDC(NDS)-0833, 2021). A site's number counts its element's sites in the structure's order.", "Spin–orbit coupling is left out, which can move the gradients at and beside In and Te. In our tests it moved some heavy elements' by next to nothing, and Bi's in Bi₂Se₃ by over half."], "caution": "Some of these results are doubtful; see the notes after them.", "structure": {"cell": {"a": 9.056, "b": 4.86, "c": 9.152, "beta": 119.1}, "sites": [["In", "2e", 0.1959, 0.25, 0.3546], ["Nb", "2e", 0.3262, 0.25, 0.0558], ["Nb", "2e", 0.4642, 0.25, 0.8497], ["Nb", "2e", 0.7262, 0.25, 0.1617], ["Te", "2e", 0.0986, 0.25, 0.6987], ["Te", "2e", 0.5981, 0.25, 0.3881], ["Te", "2e", 0.8141, 0.25, 0.9066]], "relaxed_in": "r²SCAN+rVV10", "starting_structure": "a calculated one from the Open Quantum Materials Database"}, "values": {"sites": {"In": {"Vzz_1e21_V_per_m2": -2.34, "asymmetry": 0.01, "Vzz_axis": "towards a neighbouring Nb", "isotope": "115In", "quadrupole_coupling_size_MHz": 43.6, "highest_NQR_line_MHz": 7.27}, "Nb1": {"Vzz_1e21_V_per_m2": -8.59, "asymmetry": 0.7, "isotope": "93Nb", "quadrupole_coupling_size_MHz": 66.5, "highest_NQR_line_MHz": 10.6}, "Nb2": {"Vzz_1e21_V_per_m2": 6.73, "asymmetry": 0.31, "isotope": "93Nb", "quadrupole_coupling_size_MHz": 52.1, "highest_NQR_line_MHz": 8.61}, "Nb3": {"Vzz_1e21_V_per_m2": 8.08, "asymmetry": 0.95, "isotope": "93Nb", "quadrupole_coupling_size_MHz": 62.5, "highest_NQR_line_MHz": 9.61}, "Te1": {"Vzz_1e21_V_per_m2": 8.73, "asymmetry": 0.4}, "Te2": {"Vzz_1e21_V_per_m2": -13.5, "asymmetry": 0.33}, "Te3": {"Vzz_1e21_V_per_m2": 7.52, "asymmetry": 0.69}}}, "ground_state": {"method": "r²SCAN+rVV10", "program": "dft", "energy_above_hull_meV_per_atom": 65, "magnetic_order": "none"}, "notes_on_the_results": {"notes": ["By Löwdin's projections, In's p orbital along the axis of Vzz holds 0.48 electrons, and the two across it 0.45 each on average. These counts move charge from anions to cations, so they compare only between sites with like neighbours, and to about 0.03 electron. In our tests an imbalance of under 0.2 electron followed the gradient poorly.", "At Nb1, Nb2, Nb3, Te1, Te2 and Te3, a coarser mesh of k-points may change the gradient by up to a quarter, or by 0.04 × 10²¹ V/m² where it is small.", "Where the asymmetry is near 1, Vzz's sign and axis say little."]}, "run_times": {"this_property": ["r²SCAN+rVV10 single point with electric field gradients, 2 runs (14 atoms): 26 s (240 k-points) and 30 s (528 k-points) on 16 vCPUs (AMD EPYC).", "r²SCAN+rVV10 single point (14 atoms, 240 k-points): 45 s on 16 vCPUs (Intel Xeon).", "Together these used 27 vCPU-minutes."]}}